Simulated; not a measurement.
{"formula": "ZrTiAs", "space_group": "I4/mmm", "property": "surface energy and work function", "of": {"face": "(1 0 3)", "termination": "half a plane of Ti, with As at 0.34 Å beneath it as cut"}, "method": {"name": "r²SCAN on a slab", "program": "dft", "known_error": "In our r²SCAN tests, work functions were 0.2 eV too low on average and up to 0.7 (37 faces of 16 crystals), and five elements' mean surface energies within 21% of measurement; compounds' are untested."}, "notes": ["The surface stress is rough: in our test on one face of a metal, it went from 0.8 to 1.9 N/m with the mesh and the thickness.", "The cut leaves half of one plane on each side, and a face that ends in a whole plane can have very different values.", "The cut breaks 17.0 Zr–As (2.77 to 2.85 Å), 11.3 Zr–Ti (3.27 Å), 11.3 Zr–Zr (3.40 to 3.78 Å), 5.7 Ti–As (2.69 Å) and 5.7 Ti–Ti (2.67 Å) bonds per nm², for the two new faces together.", "The slab is bare and stoichiometric. A learned potential (PET-OMat) chose its cut and starting positions, from which r²SCAN relaxed it. A reconstruction may have been missed, and no other thickness was tried."], "values": {"surface_energy_J_per_m2": 2.05, "work_function_eV": 3.95, "tensile_surface_stress_averaged_over_directions_N_per_m": 2.3, "outer_atoms_move_out_from_slab_middle_A": {"Ti": -0.16}}, "structure": {"cell": {"a": 3.778, "c": 14.875}, "sites": [["Zr", "4e", 0, 0, 0.1791], ["Ti", "4c", 0, 0.5, 0], ["As", "4e", 0, 0, 0.3709]], "relaxed_in": "r²SCAN", "starting_structure": "a measured one from the Crystallography Open Database", "slab": {"atoms": 60, "thickness_A": 15.0, "surface_cell": {"a": 3.78, "b": 18.7, "gamma": 90.0}}}, "ground_state": {"method": "r²SCAN", "program": "dft", "energy_above_hull_meV_per_atom": 0, "magnetic_order": "none"}, "notes_on_the_results": {"notes": ["Another cut of this face gives 2.06 J/m², as the mean of its two sides."]}, "run_times": {"this_property": ["The learned potential PET-OMat, first guess at the structure, which DFT may not use (6 atoms): 7 s on 4 vCPUs (Intel Xeon).", "The learned potential PET-OMat, screening and relaxations of candidate slabs, 3 runs (at most 112 atoms): from 38 s (1 face) to 2.3 min (12 faces) on 16 vCPUs (AMD EPYC), summing to 3.6 min.", "r²SCAN relaxation in a fixed cell, 6 runs (cell with vacuum): from 9 s (12 atoms, 100 k-points, 4 steps) to 2.5 min (48 atoms, 30 k-points, 5 steps) on 16 vCPUs, summing to 8.8 min.", "r²SCAN single point, 4 runs: from 37 s (12 atoms, 225 k-points, cell with vacuum) to 2.7 min (6 atoms, 1,980 k-points) on 4 vCPUs (AMD EPYC), summing to 5.3 min.", "r²SCAN single point, 7 runs: from 27 s (12 atoms, 1,080 k-points) to 2.7 min (48 atoms, 60 k-points, cell with vacuum) on 16 vCPUs (AMD EPYC), summing to 11 min.", "Together these used 6.6 vCPU-hours.", "These runs were for 6 cuts of its faces together."]}}